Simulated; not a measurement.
{"formula": "TiMnSn", "space_group": "P6_3/mmc", "property": "electric field gradients and quadrupole couplings", "method": {"name": "r²SCAN", "program": "dft", "known_error": "In our tests on 74 crystals, none a known magnet or with a U, 83 quadrupole couplings lay typically 10% from the measured ones, but small ones can be far off, and in four salts with nearly degenerate d orbitals Fe's Mössbauer splittings were mostly 1.6 to 3 times too large."}, "notes": ["The gradients are for atoms at rest. Vzz is the tensor's principal value of largest size. A coupling is the size of eQVzz/h, for the isotope's tabulated quadrupole moment Q (Stone, IAEA, INDC(NDS)-0833, 2021).", "Spin–orbit coupling is left out, which can move the gradients at and beside Sn. In our tests it moved some heavy elements' by next to nothing, and Bi's in Bi₂Se₃ by over half.", "The gradients are those of the magnetic state, whose order, uneven filling of the orbitals or slight distortion can give a site a gradient or an asymmetry that the structure's symmetry forbids. Where it makes a site's atoms differ, the largest is given. An NQR line leaves out the hyperfine field of that order, which would split it.", "The remaining notes are on the crystal's structure and ground state.", "r²SCAN can give a metal moments that are too large, or that the real one lacks, and can choose the wrong order.", "r²SCAN's large moments on Mn made several metals' volumes over 5% too large in our tests."], "caution": "Some of these results are doubtful; see the notes after them.", "structure": {"cell": {"a": 4.603, "c": 5.764}, "sites": [["Ti", "2a", 0, 0, 0], ["Mn", "2c", "1/3", "2/3", 0.25], ["Sn", "2d", "1/3", "2/3", 0.75]], "relaxed_in": "r²SCAN", "starting_structure": "a calculated one from the Alexandria database"}, "values": {"sites": {"Ti": {"Vzz_1e21_V_per_m2": -1.66, "asymmetry": 0.0, "isotope": "49Ti", "quadrupole_coupling_size_MHz": 9.91, "highest_NQR_line_MHz": 2.12}, "Mn": {"Vzz_1e21_V_per_m2": 3.01, "asymmetry": 0.0, "Vzz_axis": "along c (towards a neighbouring Sn)", "isotope": "55Mn", "quadrupole_coupling_size_MHz": 24.1, "highest_NQR_line_MHz": 7.22}, "Sn": {"Vzz_1e21_V_per_m2": 10.5, "asymmetry": 0.0}}}, "ground_state": {"method": "r²SCAN", "program": "dft", "energy_above_hull_meV_per_atom": 0, "magnetic_order": "ferrimagnetic"}, "notes_on_the_results": {"notes": ["By Löwdin's projections, Mn's d orbitals hold 5.69 electrons, and dxy + dx²−y² − (dxz + dyz)/2 − dz² is +0.05, with z along the axis of Vzz. These counts move charge from anions to cations, so they compare only between sites with like neighbours, and to about 0.03 electron. A positive imbalance makes Vzz more positive, but uneven p orbitals, which aren't counted, often outweigh it.", "At Ti and Sn, a coarser mesh of k-points may change the gradient by up to a quarter, or by 0.04 × 10²¹ V/m² where it is small.", "The remaining notes are on the crystal's structure and ground state.", "The crystal's relaxation began in space group Pnma with 12 atoms in the primitive cell, and ended within 0.03 Å of the higher symmetry of space group P6_3/mmc."]}, "run_times": {"this_property": ["r²SCAN single point with electric field gradients, 2 runs (12 atoms, spin-polarised): 23 s (420 k-points) and 1.9 min (924 k-points) on 16 vCPUs.", "r²SCAN single point (12 atoms, 420 k-points, spin-polarised): 57 s on 16 vCPUs (Intel Xeon).", "Together these used 52 vCPU-minutes."]}}